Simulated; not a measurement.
{"formula": "TeS2O8", "space_group": "C2/m", "property": "Seebeck coefficient against doping and temperature", "of": {"carriers": "holes"}, "method": {"name": "Boltzmann equation at a constant relaxation time, on HSE06's bands with spin–orbit coupling, as our own script fitted them to its levels and r²SCAN's", "program": "The DFT code and BoltzTraP2 26.3.1", "known_error": "In our only tests with gaps over 1 eV in r²SCAN, on three oxides and TiCoSb, whose gaps reach 2.2 eV, it fell short of all 14 measured coefficients, typically by a third."}, "notes": ["BoltzTraP2 interpolated the bands from 146 k-points that symmetry leaves distinct, and misses further points near the edges by about 1 meV.", "Each mass is that of one parabolic band with as many holes and the same conductivity or Seebeck coefficient.", "The values without an axis are for grains of all orientations side by side. In so low a symmetry the axes are the conductivity's principal ones, which are found anew at each doping and temperature.", "While one sign of carrier conducts, the coefficient depends on how the relaxation time changes with energy, and not on its length. The second set of values has scattering in proportion to the density of states, which in doped crystals missed measurements by more, nearly always falling short, and sometimes had the wrong sign.", "Doping only moves the Fermi level in the static crystal's bands, which is crude at 10²¹ per cm³. Phonon drag and polarons are left out, and whether the crystal can be so doped or so heated isn't calculated.", "The remaining notes are on the crystal's structure and ground state.", "The gap in r²SCAN+rVV10 is typically 20 to 30% too narrow, by our tests."], "caution": "Some of these results are doubtful; see the notes after them.", "values": {"net_doping_per_cm3": [1e+18, 1e+19, 1e+20, 1e+21], "seebeck_coefficient_microvolt_per_K": {"300 K": [762, 564, 366, 168], "600 K": [800, 601, 403, 201], "900 K": [811, 612, 414, 211]}, "seebeck_coefficient_with_scattering_by_density_of_states_microvolt_per_K": {"300 K": [745, 547, 349, 160], "600 K": [795, 597, 398, 198], "900 K": [811, 612, 414, 212]}, "seebeck_coefficient_by_axis_microvolt_per_K": {"best conducting": {"300 K": [756, 558, 359, 160], "600 K": [791, 593, 394, 191], "900 K": [803, 605, 406, 203]}, "second": {"300 K": [859, 661, 462, 256], "600 K": [853, 655, 456, 250], "900 K": [844, 646, 447, 242]}, "third": {"300 K": [751, 553, 355, 168], "600 K": [815, 617, 419, 221], "900 K": [829, 631, 432, 231]}}, "conductivity_over_relaxation_time_1e18_per_ohm_m_s": {"300 K": [0.0059, 0.059, 0.58, 5.3], "600 K": [0.004, 0.04, 0.4, 3.7], "900 K": [0.003, 0.03, 0.3, 2.8]}, "conductivity_over_relaxation_time_by_axis_1e18_per_ohm_m_s": {"best conducting": {"300 K": [0.016, 0.16, 1.5, 14], "600 K": [0.01, 0.1, 0.99, 9.1], "900 K": [0.0071, 0.071, 0.7, 6.5]}, "second": {"300 K": [0.0012, 0.012, 0.12, 1.3], "600 K": [0.0015, 0.015, 0.15, 1.5], "900 K": [0.0013, 0.013, 0.13, 1.3]}, "third": {"300 K": [0.00091, 0.0091, 0.09, 0.76], "600 K": [0.00065, 0.0064, 0.064, 0.6], "900 K": [0.00052, 0.0052, 0.052, 0.49]}}, "fermi_level_below_the_valence_band_top_eV": {"300 K": [-0.18, -0.12, -0.06, 0.01], "600 K": [-0.41, -0.29, -0.17, -0.04], "900 K": [-0.64, -0.46, -0.28, -0.1]}, "conductivity_mass_in_electron_masses": {"300 K": [4.8, 4.8, 4.8, 5.3], "600 K": [7.0, 7.0, 7.0, 7.6], "900 K": [9.5, 9.5, 9.5, 10]}, "seebeck_mass_in_electron_masses": {"300 K": [8.0, 8.0, 8.0, 7.2], "600 K": [5.4, 5.4, 5.3, 4.8], "900 K": [3.9, 3.9, 3.9, 3.5]}, "highest_power_factor_over_relaxation_time_1e10_W_per_m_K2_s": {"300 K": 15, "600 K": 15, "900 K": 12}, "doping_at_that_power_factor_per_cm3": {"300 K": 8e+20, "600 K": 1e+21, "900 K": 1e+21}, "seebeck_coefficient_at_that_power_factor_microvolt_per_K": {"300 K": 188, "600 K": 201, "900 K": 211}, "gap_of_these_bands_eV": 3.03}, "structure": {"cell": {"a": 9.919, "b": 6.118, "c": 4.952, "beta": 103.39}, "sites": [["Te", "2a", 0, 0, 0], ["S", "4i", 0.2023, 0, 0.6743], ["O", "4i", 0.1683, 0, 0.3615], ["O", "4i", 0.349, 0, 0.7748], ["O", "8j", 0.1292, 0.1923, 0.7712]], "relaxed_in": "r²SCAN+rVV10", "starting_structure": "a calculated one from the Alexandria database"}, "ground_state": {"method": "r²SCAN+rVV10", "program": "dft", "energy_above_hull_meV_per_atom": 100, "magnetic_order": "none"}, "notes_on_the_results": {"notes": ["The bands are r²SCAN's, corrected by a fit to HSE06's own levels at 56 k-points. Near the edges the fit misses a point that is left out of it by about 1 meV, on average.", "The bands have a gap of 3.03 eV, against a gap of 2.22 eV in r²SCAN with spin–orbit coupling.", "Within 0.3 eV of their top, the valence bands have maxima at the zone-boundary point k = (0.5, 0.5, −0.5) (one valley). Here k is in the reciprocal axes of the conventional cell. Valleys with a barrier of under 15 meV between them count as one.", "The highest power factor is sought among the dopings of 10¹⁷ to 10²¹ per cm³ that give the coefficient the carriers' own sign, and leave the Fermi level within 0.5 eV of the gap. At 600 and 900 K it is still rising at one of those limits."]}, "run_times": {"this_property": ["r²SCAN single point, 2 runs (11 atoms): 8 s (64 k-points) and 15 s (297 k-points) on 4 vCPUs (AMD EPYC).", "r²SCAN single point with band energies (11 atoms, 64 k-points, bands at 146 k-points): 8 s on 16 vCPUs (AMD EPYC).", "r²SCAN single point with band energies (11 atoms, 64 k-points, bands at 39 k-points): 11 s on 4 vCPUs (AMD EPYC).", "r²SCAN+SOC single point with band energies, 4 runs (11 atoms, 64 k-points): from 5 s (bands at 14 k-points) to 20 s (bands at 84 k-points) on 16 vCPUs (Intel Xeon), summing to 52 s.", "Gaussian-process model of a hybrid's correction to the bands, 3 runs: 1 to 2 s each on 4 vCPUs (AMD EPYC), summing to 5 s.", "HSE06+SOC single point with band energies, 2 runs (11 atoms, 36 k-points, light settings): 51 s (bands at 23 k-points) and 55 s (bands at 19 k-points) on 16 vCPUs (Intel Xeon).", "BoltzTraP2, band interpolation and Boltzmann transport (11 atoms, 6 bands, 146 irreducible k-points): 6 s on 4 vCPUs (AMD EPYC).", "BoltzTraP2, band interpolation and search for valleys (11 atoms, 6 bands, 146 irreducible k-points): 3 s on 4 vCPUs (AMD EPYC).", "Together these used 47 vCPU-minutes."]}}